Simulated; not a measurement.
{"formula": "BaGa2Se4", "space_group": "Cccm", "property": "orbital make-up of the electronic states", "method": {"name": "r²SCAN+rVV10, with Löwdin's projections of the states", "program": "our DFT code", "known_error": "In our tests on 61 crystals, our DFT code and VASP agreed within 0.05 eV on a centre and 1 point on a share nine times in ten, but another choice of orbitals often changes a share by 10 to 60% of itself, and typically moves a centre by 0.1 eV, or by 0.3 for an early metal's d and 0.7 for a metal's p."}, "notes": ["Our DFT code projects the states on free atoms' orbitals, made orthogonal by Löwdin's method, and our own script averages over energy, so counts and shares are approximate.", "A shell's centre is the mean energy of the middle 80% of its filled states, over all its element's atoms, and its marks are the means around their 10% and 90% points. Its count includes its share of the bonds, so a formally empty shell has one too.", "Energies are from the valence-band top, and states are counted down to −17 eV. A shell may have gaps between its marks, so its centre is a mean and needn't be a level. Weight in a distant band can pull a mark far out, and the centre too.", "The shares of the highest filled and the lowest empty state are means over any states that are degenerate with them. Those within 0.3 eV can differ, since a flatter band nearby can outweigh that state.", "The rest of the states lies in shells that aren't named, such as most elements' outer s, or in no orbital, as between the atoms. Most metals' empty p shells aren't projected on, so their neighbours' counts and shares take in part of that weight.", "The empty d shell of Ba is projected on for the shares, and not for the counts.", "The d shell of Ba is wide enough to take in part of the neighbours' states, so its weight in the filled states can be too high.", "These states are calculated without spin–orbit coupling, which would split Ba 5p and Se 4p.", "The remaining notes are on the crystal's structure and ground state.", "The gap in r²SCAN+rVV10 is typically 20 to 30% too narrow, by our tests."], "values": {"filled_shells": {"Ba 5p": {"electrons_per_atom": 6.0, "centre_eV": -12.13, "lower_mark_eV": -12.8, "upper_mark_eV": -11.4}, "Ga 4s": {"electrons_per_atom": 1.0, "centre_eV": -6.51, "lower_mark_eV": -13.0, "upper_mark_eV": -4.1}, "Ga 4p": {"electrons_per_atom": 1.7, "centre_eV": null, "lower_mark_eV": null, "upper_mark_eV": -1.3}, "Se 4p": {"electrons_per_atom": 4.7, "centre_eV": -1.7, "lower_mark_eV": -4.6, "upper_mark_eV": -0.5}}, "shares_within_0.3_eV_of_the_valence_band_top_percent": {"Se 4p": 94, "Ga 4p": 2, "Ba 5d": 1, "the rest": 2}, "shares_within_0.3_eV_of_the_conduction_band_bottom_percent": {"Ga 4s": 43, "Se 4p": 28, "Ba 5d": 24, "Ga 4p": 1, "the rest": 4}, "shares_of_the_highest_filled_state_percent": {"Se 4p": 97, "the rest": 2}, "shares_of_the_lowest_empty_state_percent": {"Ga 4s": 45, "Se 4p": 27, "Ba 5d": 25, "the rest": 4}}, "structure": {"cell": {"a": 6.269, "b": 11.285, "c": 11.334}, "sites": [["Ba", "4a", 0, 0, 0.25], ["Ga", "8l", 0.0007, 0.2573, 0], ["Se", "8k", 0.25, 0.25, 0.163], ["Se", "8l", 0.2405, 0.9131, 0]], "relaxed_in": "r²SCAN+rVV10", "starting_structure": "a calculated one from the Materials Project"}, "ground_state": {"method": "r²SCAN+rVV10", "program": "our DFT code", "energy_above_hull_meV_per_atom": 0, "magnetic_order": "none"}, "notes_on_the_results": {"notes": ["Part of Ga 4p lies far down, among the s bands, which pull its lower mark down to −12.6 eV, and can pull its centre too, which comes out at −5.35 eV, so neither is given as a value.", "The highest energy at which Ba 5p holds most of the states is −11.97 eV, with no empty range between that and the next filled states."]}, "run_times": {"this_property": ["Our DFT code, r²SCAN+rVV10 single point with density of states, 2 runs (14 atoms, 75 k-points, 500-point k-mesh for the density of states): 31 s each on 16 vCPUs (AMD EPYC).", "Of these, the runs added for the analysis of the shells (methods run: r²SCAN+rVV10) used 8.3 vCPU-minutes.", "Of these, the runs added for the analysis of the band edges (methods run: r²SCAN+rVV10) used 8.3 vCPU-minutes.", "A calculation may also rest on runs that weren't added for it."]}}